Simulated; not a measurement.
{"material": "amorphous SiO₂/largely crystalline HfO₂ with an oxide layer of 50% Gd and 50% Sm", "family": "dipole layers between amorphous silica and largely crystalline hafnia", "design": {"dopant": "Sm", "codopant": "Gd", "share": 50}, "added_cations_1e14_per_cm2": {"Gd": 3.63, "Sm": 3.63}, "method": "Learned potentials made this structure. NEP89 quenched the two films, and PET-MAD relaxed them, and then, with every mass set to 25 u, melted the middle of the stack at 5000 K, held it at 3200 K for 4.5 ps, cooled it to 1400 K in 9 ps and then to 100 K, and relaxed it. r²SCAN in VASP at 420 eV (PAW, Γ point, dipole correction) then relaxed it for up to 12 steps, towards 0.12 eV/Å. Atoms tagged 0 stayed where the potentials put them, and those tagged 2 moved as one body. A threshold shift is the vacuum step of a blank, which is the same stack with a layer of HfO₂, less this stack's. The learned potential is poor for open 4f shells, so it melted Y in place of Gd, and only the DFT relaxation tells the two apart. There Gd is trivalent, with its 4f electrons held in the core, so their levels are left out of the gap. The learned potential is poor for open 4f shells, so it melted Y in place of Sm, and only the DFT relaxation tells the two apart. There Sm is trivalent, with its 4f electrons held in the core, so their levels are left out of the gap. Our DFT code has no PAW file of Eu, Gd or Yb with 4f in the core, so VASP calculated these cells. The undoped ones are our DFT code's.", "check_against_measurements": "This method missed its check: for six elements, differences between mean shifts were 0.32 V off, where 0.25 was allowed and predicting no change gives 0.44. That supports a large change's direction, and not its size. The other quantities are unchecked. Measured with Gd alone, in other stacks: about −0.35 V from a cap of unknown dose, though +0.11 V without the gate's silicon overlayer (Caraveo-Frescas et al., Applied Physics Letters, 2012). No measured shift was compared for Sm.", "limits": "There is no silicon channel, gate metal or fixed charge, and the layer was put at the interface by hand. The potentials have no explicit long-range electrostatics. PET-MAD's energies favour large dipoles more than r²SCAN's do, so it probably exaggerates differences between layers. The slab's free faces can set its gap. The melt's height is fixed by an assumed volume for each oxide, which the added thickness mostly repeats.", "note": "This is one small glass. Its step scatters from glass to glass by 0.6 to 1.2 V, depending on the layer, so only the mean of many is a prediction. A state's shares are of its weight inside VASP's PAW spheres, and another division would give other shares.", "caution": "Some of these results are doubtful; see the notes after them.", "zero_of_the_shifts": "The blank only adds HfO₂ to HfO₂, which should shift nothing, yet its vacuum step lies 0.26 ± 0.05 V from that of the stack with no layer, for an unknown cause. So the zero of these shifts is unsure by about that much, and those from the blank were mostly more negative than the measured ones.", "threshold_shift_of_all_cells_V": {"mean": -0.564, "standard_error": 0.083, "cells": 127, "mean_from_the_stack_with_no_layer": -0.296}, "r2SCAN": {"vacuum_step_hafnia_less_silica_eV": -0.931, "slab_gap_eV": 4.098, "highest_filled_state_shares": {"O": 0.92, "Si": 0.0, "Hf": 0.05, "Sm": 0.0, "Gd": 0.03}, "lowest_empty_state_shares": {"O": 0.19, "Si": 0.0, "Hf": 0.8, "Sm": 0.0, "Gd": 0.0}, "threshold_shift_V": -0.653, "largest_force_left_eV_per_angstrom": 0.274, "dopants": {"Gd": {"effective_coordination_number": 5.03, "oxygen_bond_angstrom": 2.274, "share_of_its_oxygens_on_Si": 0.3, "share_of_its_oxygens_on_Hf": 0.7}, "Sm": {"effective_coordination_number": 5.95, "oxygen_bond_angstrom": 2.363, "share_of_its_oxygens_on_Si": 0.27, "share_of_its_oxygens_on_Hf": 0.73}}, "Si_O_Si_bridges": 44, "oxygens_on_one_Si": 8, "O_O_bonds": 0}, "structure_from_the_learned_potentials": {"cell_angstrom": [10.5, 10.5, 29.0], "elements": "O O Si O O O O Si O O O Si O O O Si O Si Si O O O O O O O Si O Si Si O O O Si O O Si O Si O Si O O O O Si O O Si O Si O O O O Si O O Si O O Si Si O O Si Si O Si Si O O O Hf O Hf O Hf Hf Hf Hf Hf O O O O O Hf O O O O O O O Hf O Hf O Hf O Hf O O Hf O Hf O Hf O O O Hf O O O O Hf O O O O O Hf O Hf Hf O O O Hf O Hf O O O O Hf O Hf O O O O Sm O Gd O O Sm O Gd Sm Sm O O Gd O O O O O O Gd", "tags": "01110110011110011111010011011001010100000110011000001100011110110000110111122212122222121112121122212221112212111122212212121121121111112222212111111111111111111111", "positions_angstrom": [[8.967, 6.445, 8.117], [10.106, 1.438, 12.799], [3.416, 3.536, 11.2], [5.153, 6.626, 9.77], [9.405, 0.626, 8.003], [2.262, 6.491, 14.898], [9.304, 5.088, 10.309], [9.169, 3.607, 6.248], [5.308, 5.463, 5.289], [4.912, 1.559, 13.312], [8.609, 10.376, 10.409], [9.822, 9.324, 10.753], [5.696, 7.732, 12.127], [7.286, 8.563, 7.88], [1.901, 3.538, 7.53], [3.28, 1.376, 13.184], [9.166, 2.261, 10.381], [2.06, 4.359, 8.893], [8.562, 1.113, 9.372], [3.0, 9.534, 9.732], [4.008, 9.13, 7.37], [3.654, 4.707, 8.974], [6.119, 5.39, 7.722], [0.86, 5.498, 8.79], [4.794, 2.758, 10.595], [6.32, 10.027, 13.654], [3.455, 10.267, 8.365], [7.498, 1.552, 12.612], [2.314, 9.483, 11.224], [6.698, 5.622, 6.17], [3.082, 10.198, 5.208], [8.702, 3.686, 12.501], [2.336, 0.606, 7.541], [8.936, 2.132, 12.003], [7.866, 4.524, 5.823], [2.783, 2.695, 12.44], [9.377, 0.523, 6.376], [7.292, 7.122, 5.814], [1.704, 3.716, 5.927], [3.676, 7.601, 5.074], [1.979, 0.696, 5.946], [0.796, 9.966, 10.885], [9.463, 8.614, 12.117], [3.804, 6.419, 7.254], [4.608, 0.813, 8.888], [6.08, 8.382, 13.594], [5.764, 0.34, 11.098], [8.884, 2.026, 5.924], [8.414, 7.812, 8.791], [9.402, 3.874, 7.833], [4.685, 5.792, 8.445], [0.396, 0.261, 5.798], [2.06, 3.462, 10.224], [3.742, 4.999, 11.732], [2.661, 4.949, 5.364], [9.754, 5.168, 8.738], [0.123, 4.007, 5.566], [7.02, 5.532, 11.553], [6.104, 0.775, 12.588], [7.436, 7.88, 14.262], [7.552, 7.585, 10.152], [7.172, 8.71, 6.247], [8.615, 5.163, 11.772], [7.013, 1.634, 9.17], [8.358, 9.813, 5.878], [4.127, 9.036, 5.753], [3.829, 6.07, 5.671], [2.122, 2.226, 5.37], [6.335, 6.84, 10.859], [5.563, 1.476, 9.932], [5.762, 9.239, 5.581], [9.783, 8.48, 9.328], [7.402, 3.621, 20.291], [7.2, 0.844, 15.638], [6.747, 10.31, 17.219], [3.834, 9.334, 22.391], [0.333, 5.453, 23.871], [2.081, 1.498, 23.495], [2.161, 4.617, 15.651], [7.33, 4.09, 22.401], [5.651, 9.817, 18.888], [2.083, 6.75, 23.499], [9.072, 5.5, 21.92], [7.334, 7.898, 23.926], [9.07, 0.25, 21.908], [0.332, 7.896, 23.922], [5.111, 1.308, 18.951], [0.332, 4.087, 22.397], [7.291, 9.303, 20.198], [0.171, 3.634, 20.17], [5.756, 4.277, 18.303], [5.585, 8.22, 22.111], [10.292, 6.458, 19.542], [2.081, 5.499, 21.916], [1.282, 8.455, 18.159], [10.256, 6.692, 17.33], [7.33, 2.645, 23.924], [7.332, 9.336, 22.392], [9.079, 2.974, 22.108], [8.974, 4.783, 19.606], [9.081, 8.22, 22.107], [0.331, 9.335, 22.393], [7.326, 0.203, 23.866], [9.514, 0.76, 18.492], [5.138, 4.008, 16.21], [0.237, 9.576, 20.306], [9.078, 1.499, 23.494], [5.58, 2.973, 22.11], [10.476, 1.189, 20.015], [5.583, 5.502, 21.918], [1.765, 0.989, 19.182], [7.557, 6.384, 19.674], [10.221, 9.806, 17.059], [8.481, 2.323, 15.481], [3.834, 0.2, 23.864], [2.084, 2.97, 22.105], [0.332, 2.643, 23.917], [8.75, 7.955, 19.86], [5.579, 0.25, 21.906], [3.832, 7.895, 23.922], [3.884, 4.062, 20.246], [2.082, 8.22, 22.107], [1.582, 5.739, 17.35], [5.584, 6.749, 23.504], [6.734, 4.949, 15.475], [5.253, 6.214, 18.968], [5.58, 1.496, 23.494], [3.92, 4.458, 14.71], [3.405, 6.752, 19.237], [0.324, 0.203, 23.864], [5.524, 2.989, 19.798], [3.155, 3.43, 17.043], [2.276, 9.586, 19.462], [5.924, 7.897, 18.187], [9.097, 10.248, 15.459], [0.401, 8.182, 15.927], [7.329, 5.453, 23.882], [9.081, 6.75, 23.503], [3.829, 2.642, 23.924], [3.832, 4.087, 22.398], [2.079, 0.248, 21.912], [3.661, 9.685, 17.749], [3.832, 5.452, 23.873], [4.063, 9.355, 20.28], [3.225, 1.236, 16.858], [9.285, 4.836, 17.715], [2.0, 5.147, 19.556], [4.681, 6.09, 16.959], [9.255, 5.946, 13.034], [9.631, 7.877, 14.056], [4.924, 7.865, 14.607], [6.714, 7.016, 16.149], [8.8, 4.452, 14.883], [2.894, 7.624, 16.776], [8.993, 8.271, 17.941], [2.989, 0.081, 12.254], [0.169, 1.584, 14.818], [8.969, 6.476, 15.788], [0.483, 3.765, 15.064], [5.545, 2.017, 16.023], [2.466, 8.063, 11.956], [2.608, 1.328, 14.649], [1.117, 0.573, 16.563], [3.53, 6.584, 13.097]]}, "structure_after_r2SCAN": {"cell_angstrom": [10.5, 10.5, 29.0], "elements": "O O Si O O O O Si O O O Si O O O Si O Si Si O O O O O O O Si O Si Si O O O Si O O Si O Si O Si O O O O Si O O Si O Si O O O O Si O O Si O O Si Si O O Si Si O Si Si O O O Hf O Hf O Hf Hf Hf Hf Hf O O O O O Hf O O O O O O O Hf O Hf O Hf O Hf O O Hf O Hf O Hf O O O Hf O O O O Hf O O O O O Hf O Hf Hf O O O Hf O Hf O O O O Hf O Hf O O O O Sm O Gd O O Sm O Gd Sm Sm O O Gd O O O O O O Gd", "tags": "01110110011110011111010011011001010100000110011000001100011110110000110111122212122222121112121122212221112212111122212212121121121111112222212111111111111111111111", "positions_angstrom": [[8.967, 6.445, 8.117], [10.237, 1.592, 12.829], [3.465, 3.474, 11.18], [5.139, 6.635, 9.773], [9.405, 0.626, 8.003], [2.663, 5.815, 14.638], [9.261, 4.969, 10.253], [9.169, 3.607, 6.248], [5.308, 5.463, 5.289], [5.068, 1.348, 13.246], [8.533, 10.303, 10.333], [9.79, 9.321, 10.709], [5.733, 7.652, 12.149], [7.286, 8.563, 7.88], [1.901, 3.538, 7.53], [3.444, 1.305, 13.154], [9.272, 2.141, 10.358], [2.062, 4.344, 8.9], [8.563, 1.081, 9.347], [2.943, 9.541, 9.717], [4.008, 9.13, 7.37], [3.658, 4.698, 8.96], [6.119, 5.39, 7.722], [0.86, 5.498, 8.79], [4.837, 2.7, 10.603], [6.482, 9.791, 13.669], [3.455, 10.267, 8.365], [7.698, 1.224, 12.608], [2.212, 9.543, 11.177], [6.698, 5.622, 6.17], [3.082, 10.198, 5.208], [8.471, 3.52, 12.365], [2.336, 0.606, 7.541], [9.001, 2.026, 11.968], [7.866, 4.524, 5.823], [2.91, 2.649, 12.464], [9.377, 0.523, 6.376], [7.292, 7.122, 5.814], [1.704, 3.716, 5.927], [3.676, 7.601, 5.074], [1.979, 0.696, 5.946], [0.714, 10.08, 10.845], [9.44, 8.606, 12.068], [3.804, 6.419, 7.254], [4.608, 0.813, 8.888], [6.136, 8.155, 13.685], [5.85, 0.231, 11.054], [8.884, 2.026, 5.924], [8.414, 7.812, 8.791], [9.402, 3.874, 7.833], [4.685, 5.792, 8.445], [0.396, 0.261, 5.798], [2.093, 3.415, 10.221], [3.779, 4.957, 11.658], [2.661, 4.949, 5.364], [9.754, 5.168, 8.738], [0.123, 4.007, 5.566], [7.003, 5.482, 11.502], [6.261, 0.538, 12.567], [7.47, 7.543, 14.314], [7.558, 7.566, 10.146], [7.172, 8.71, 6.247], [8.561, 5.009, 11.697], [7.032, 1.653, 9.173], [8.358, 9.813, 5.878], [4.127, 9.036, 5.753], [3.829, 6.07, 5.671], [2.122, 2.226, 5.37], [6.347, 6.809, 10.844], [5.596, 1.419, 9.942], [5.762, 9.239, 5.581], [9.805, 8.458, 9.305], [7.871, 2.898, 20.084], [7.521, 0.268, 15.609], [7.034, 9.556, 17.059], [4.248, 8.506, 22.159], [0.746, 4.625, 23.639], [2.495, 0.67, 23.262], [2.6, 3.97, 15.463], [7.743, 3.262, 22.169], [6.018, 9.152, 18.838], [2.496, 5.922, 23.267], [9.486, 4.672, 21.687], [7.748, 7.07, 23.694], [9.484, -0.578, 21.676], [0.746, 7.068, 23.689], [5.514, 0.634, 18.781], [0.745, 3.259, 22.164], [7.719, 8.586, 20.019], [0.501, 2.846, 19.935], [6.165, 3.655, 18.238], [5.999, 7.392, 21.878], [10.655, 5.795, 19.302], [2.495, 4.671, 21.683], [1.637, 7.818, 17.98], [10.721, 6.082, 17.129], [7.743, 1.817, 23.691], [7.745, 8.508, 22.159], [9.492, 2.146, 21.875], [9.376, 4.141, 19.369], [9.495, 7.392, 21.875], [0.744, 8.507, 22.16], [7.74, -0.625, 23.633], [9.846, 0.084, 18.327], [5.627, 3.5, 16.169], [0.577, 8.808, 20.092], [9.491, 0.672, 23.261], [5.994, 2.146, 21.877], [10.76, 0.512, 19.874], [5.997, 4.674, 21.685], [2.061, 0.328, 19.078], [7.982, 5.724, 19.462], [10.659, 9.167, 16.919], [8.804, 1.742, 15.513], [4.247, -0.628, 23.632], [2.497, 2.143, 21.872], [0.746, 1.815, 23.684], [9.231, 7.305, 19.643], [5.993, -0.577, 21.673], [4.246, 7.067, 23.689], [4.289, 3.153, 20.089], [2.496, 7.392, 21.875], [2.02, 5.181, 17.08], [5.997, 5.921, 23.272], [7.152, 4.477, 15.457], [5.655, 5.553, 18.924], [5.994, 0.668, 23.262], [4.392, 3.682, 14.722], [3.801, 5.866, 19.218], [0.738, -0.625, 23.632], [5.986, 2.275, 19.638], [3.438, 2.972, 17.165], [2.626, 8.928, 19.312], [6.211, 7.28, 18.18], [9.457, 9.658, 15.359], [0.845, 7.623, 15.718], [7.742, 4.625, 23.649], [9.494, 5.923, 23.271], [4.242, 1.815, 23.691], [4.246, 3.259, 22.166], [2.493, -0.58, 21.679], [4.004, 9.093, 17.688], [4.246, 4.625, 23.641], [4.417, 8.592, 20.101], [3.644, 0.713, 16.828], [9.696, 4.252, 17.472], [2.496, 4.102, 19.101], [5.15, 5.505, 16.868], [9.403, 5.699, 12.861], [9.837, 7.607, 13.942], [4.834, 7.776, 14.562], [7.286, 6.548, 16.275], [9.165, 3.928, 14.714], [3.385, 7.075, 16.511], [9.355, 7.625, 17.71], [2.98, 0.053, 12.22], [0.442, 1.094, 14.794], [9.371, 5.992, 15.616], [0.818, 3.253, 15.077], [5.944, 1.456, 16.009], [2.195, 8.106, 11.903], [2.833, 1.237, 14.64], [1.526, -0.072, 16.419], [3.51, 6.664, 12.839]]}, "notes_on_the_results": {"known_limit": "Where our DFT code holds a lanthanide's 4f shell in the core, it uses pslibrary's PAW files with an added f projector. That projector was set by agreement with VASP, so a repeat in VASP isn't wholly independent. "}, "run_times": ["melt and quench of 2 cells with the learned potential PET-MAD, 64 runs (164 atoms): 3,923 to 6,856 s each on 4 vCPUs (AMD EPYC).", "r²SCAN relaxation in VASP, 127 runs (164 atoms): 1,276 to 7,498 s each on 16 vCPUs (AMD EPYC, Intel Xeon).", "HSE06 single point in VASP, 4 runs (164 atoms): 1,474 to 2,266 s each on 16 vCPUs (AMD EPYC)."]}